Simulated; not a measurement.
{"formula": "WSe2", "space_group": "P6_3mc", "property": "one free layer's structure and bands, and the energy to peel it off the crystal", "method": {"name": "r²SCAN+rVV10, with HSE06 for the gap that is marked so", "program": "dft", "known_error": "In our tests its exfoliation energies lay within the wide scatter of measurements for three crystals and 35% under the one measurement for a fourth, the gaps of 11 monolayers were on average a fifth narrower than tunnelling spectra give on a substrate (which itself narrows them), and the ionisation energies of three dichalcogenides were within 0.15 eV of the usual values on a substrate, so that with the narrow gaps their affinities came out 0.4 to 0.6 eV too large, while wide-gap BN's ionisation energy was 1.5 eV too small. Those tests were all without HSE06."}, "notes": ["The layer's other figures leave out spin–orbit coupling.", "The shortest contact between the crystal's layers is Se–Se.", "The layer was relaxed with about 14 Å of vacuum between its images, keeping its symmetry, and wasn't tested for distortions or unstable vibrations. Its cell is converged to about 0.3% by its stress, with any steps made between relaxations in fixed cells.", "The space group and the ground state are the bulk crystal's, as are the sizes of the errors in the later notes, though their warnings about the method hold for the layer too.", "The remaining notes are on the crystal's structure and ground state.", "The gap in r²SCAN+rVV10 is typically 20 to 30% too narrow, by our tests."], "caution": "Some of these results are doubtful; see the notes after them.", "values": {"exfoliation_energy_meV_per_Å2": 21.5, "exfoliation_energy_meV_per_atom": 68, "exfoliation_energy_from_a_better_stacking_meV_per_Å2": 22.8, "layer_band_gap_eV": 1.69, "layer_gap_is_direct": true, "layer_valence_top_at": "K", "layer_conduction_bottom_at": "K", "layer_band_gap_hse06_eV": 2.02, "layer_band_gap_with_spin_orbit_eV": 1.4, "layer_ionisation_energy_eV": 5.35, "layer_electron_affinity_eV": 3.67, "layer_magnetic_order": "none", "layer_thickness_between_outermost_nuclei_Å": 3.33, "layer_strain_when_freed_percent": 0.0, "layer_spacing_in_the_crystal_Å": 6.63, "shortest_contact_between_layers_Å": 3.77}, "structure": {"free_layer": {"layer_group_in_its_standard_setting": "p-6m2", "cell": {"a": 3.303, "b": 3.303, "gamma": 120.0}, "columns": ["element", "x", "y", "height_Å"], "atoms": [["W", 0.6667, 0.3333, 0.0], ["Se", 0.0, 0.0, -1.663], ["Se", 0.0, 0.0, 1.663]], "relaxed_in": "r²SCAN+rVV10"}, "bulk_crystal": {"cell": {"a": 3.303, "c": 26.5}, "sites": [["W", "2b", "1/3", "2/3", 0], ["W", "2b", "1/3", "2/3", 0.2517], ["Se", "2a", 0, 0, 0.0628], ["Se", "2a", 0, 0, 0.4372], ["Se", "2b", "1/3", "2/3", 0.6889], ["Se", "2b", "1/3", "2/3", 0.8145]], "relaxed_in": "r²SCAN+rVV10", "starting_structure": "a calculated one from the Open Quantum Materials Database"}}, "ground_state": {"method": "r²SCAN+rVV10", "program": "dft", "energy_above_hull_meV_per_atom": 5, "magnetic_order": "none"}, "notes_on_the_results": {"notes": ["By an estimate from runs of rigid layers, the crystal would gain 1.3 meV/Å² by sliding its layers to another stacking.", "Where the edges lie is less sure than the gap, since other valleys may come close.", "In HSE06, by the DFT code, at the same positions and without spin–orbit coupling, the layer's gap is 2.02 eV, direct or nearly so. The crystal's gap in HSE06 is 1.57 eV.", "In the DFT code's r²SCAN+rVV10, the layer's gap is 1.40 eV with spin–orbit coupling and 1.69 eV without.", "The remaining notes are on the crystal's structure and ground state.", "The crystal lies 5 meV per atom above another structure of this formula, a measured one (COD 9012193) in space group P6_3/mmc."]}, "run_times": {"this_property": ["r²SCAN+rVV10 single point, 10 runs: from 6 s (3 atoms, 49 k-points, cell with vacuum) to 32 s (12 atoms, 49 k-points) on 4 vCPUs (AMD EPYC), summing to 2.5 min.", "r²SCAN+rVV10 relaxation in a fixed cell, 4 runs (3 atoms, 49 k-points, cell with vacuum): from 7 s (2 steps) to 9 s (4 steps) on 4 vCPUs (AMD EPYC), summing to 33 s.", "r²SCAN+rVV10 single point with band energies, 4 runs (3 atoms, 49 k-points, cell with vacuum): from 9 s (bands at 21 k-points) to 15 s (bands at 64 k-points) on 4 vCPUs (AMD EPYC), summing to 46 s.", "HSE06 single point with band energies, 2 runs (bands at 3 k-points): 19 s (3 atoms, 98 k-points, cell with vacuum) and 47 s (12 atoms, 64 k-points) on 16 vCPUs (AMD EPYC).", "r²SCAN+rVV10+SOC single point with band energies (3 atoms, 72 k-points, bands at 10 k-points, cell with vacuum): 13 s on 4 vCPUs (AMD EPYC).", "r²SCAN+rVV10+SOC single point with band energies (3 atoms, 72 k-points, with a search for the band edges over many further k-points, cell with vacuum): 6 s on 16 vCPUs (AMD EPYC).", "Together these used 36 vCPU-minutes."]}}